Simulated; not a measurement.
{"formula": "Rb2U3O8(IO3)4", "space_group": "P-1", "property": "effective masses", "method": {"name": "r²SCAN without spin–orbit coupling or phonons, as the bare bands' conductivity masses, averaged over each edge's carriers at 300 K", "program": "The DFT code and BoltzTraP2 26.3.1"}, "notes": ["A carrier's mass is the harmonic mean over directions.", "The distance to the next band is the least at one k-point, among the states within 0.1 eV of the edge.", "A density-of-states mass gives the effective density of states at 300 K, and can lie under the conductivity mass where a band isn't parabolic.", "Values are capped at 50 mₑ. A heavier mass is only rough, and the interpolation's noise can make it far too light.", "In reality an actinide's 5f bands are much changed by spin–orbit coupling and by correlation, which are left out, so the figures for any edge that is made of them are only a rough guide.", "Coordinates of k are in the reciprocal axes of the conventional cell.", "The remaining notes are on the crystal's structure and ground state.", "Where empty 5f levels set the gap, that in r²SCAN can be far narrower than a hybrid functional's, and we haven't tested it against measurement.", "With spin–orbit coupling a gap in r²SCAN is usually too narrow, so it needn't be nearer the real one than the gap without."], "caution": "Some of these results are doubtful; see the notes after them.", "values": {"electron_mass_mₑ": 35, "electron_masses_by_direction_mₑ": {"along a": 12, "at 20° from the normal to the ab plane": "over 50", "at 19° from the normal to the ac plane": "over 50"}, "electron_density_of_states_mass_mₑ": 21, "effective_density_of_conduction_states_at_300_K_per_cm3": 2.5e+21, "conduction_bottom_at": "near k = (0, 0.08, 0.15)", "distance_to_the_next_conduction_band_eV": 0.0, "hole_mass_mₑ": 43, "hole_masses_by_direction_mₑ": {"at 6° from a": 22, "at 25° from [111]": "over 50", "at 18° from [01−1]": "over 50"}, "hole_density_of_states_mass_mₑ": 15, "effective_density_of_valence_states_at_300_K_per_cm3": 1.5e+21, "valence_top_at": "zone-boundary point k = (0, 0, 0.5)", "distance_to_the_next_valence_band_eV": 0.34}, "structure": {"cell": {"a": 7.079, "b": 8.012, "c": 9.163, "alpha": 91.17, "beta": 104.8, "gamma": 91.85}, "sites": [["Rb", "2i", 0.2449, 0.593, 0.8482], ["U", "1a", 0, 0, 0], ["U", "2i", 0.4508, 0.0798, 0.8063], ["I", "2i", 0.1227, 0.8014, 0.3784], ["I", "2i", 0.2981, 0.3496, 0.4397], ["O", "2i", 0.0491, 0.2131, 0.0686], ["O", "2i", 0.0493, 0.2847, 0.4438], ["O", "2i", 0.1092, 0.1092, 0.7146], ["O", "2i", 0.099, 0.6009, 0.2854], ["O", "2i", 0.2278, 0.9147, 0.2391], ["O", "2i", 0.3089, 0.9845, 0.9858], ["O", "2i", 0.3506, 0.5228, 0.5746], ["O", "2i", 0.426, 0.87, 0.7267], ["O", "2i", 0.4309, 0.1882, 0.5581], ["O", "2i", 0.4724, 0.2932, 0.8782]], "relaxed_in": "r²SCAN", "starting_structure": "a measured one from the Crystallography Open Database"}, "ground_state": {"method": "r²SCAN", "program": "dft", "energy_above_hull_meV_per_atom": 0, "magnetic_order": "none"}, "notes_on_the_results": {"notes": ["Electrons, whose edge lies at a point near k = (0, 0.08, 0.15): 12.1 mₑ along a, 380 at 20° from the normal to the ab plane and 1700 at 19° from the normal to the ac plane, with a harmonic mean of 34.9. Their density-of-states mass, with all bands and valleys, is 21.4 mₑ. At the edge's own wavevector, the next band lies 0.04 eV higher. Among the states within 0.1 eV of the edge, that vertical distance falls to zero.", "The valence band comes within 0.02 eV of its top at a point near k = (0, 0.08, 0.15) too.", "Holes, whose edge lies at the zone-boundary point k = (0, 0, 0.5): 21.5 mₑ at 6° from a, 53 at 25° from [111] and 240 at 18° from [01−1], with a harmonic mean of 43.2. Their band comes within 0.02 eV of that edge at a point near k = (0, 0.08, 0.15), where the gap counts as direct. Their density-of-states mass, with all bands and valleys, is 15.1 mₑ. At the edge's own wavevector, the next band lies 0.49 eV lower. Among the states within 0.1 eV of the edge, that vertical distance falls to about 0.34 eV.", "HSE06 puts the conduction bottom at zone-boundary point k = (0.5, 0, −0.5), so the electrons' masses may differ from these.", "HSE06 puts the valence top at zone-boundary point k = (0.5, 0, −0.5), so the holes' masses may differ from these.", "The interpolation failed our checks on a uniform k-mesh of 120 points, so these masses are from one of 300, with any finer points near the band edges."], "on_the_method": {"known_error": "We have no test on bands as narrow as its electrons' and holes', whose masses depend strongly on the functional, and whose real carriers often hop as small polarons."}}, "run_times": {"this_property": ["r²SCAN single point with band energies, 13 runs (29 atoms, 24 k-points): from 24 s (bands at 1 k-point) to 2.9 min (bands at 320 k-points) on 16 vCPUs (AMD EPYC), summing to 22 min.", "BoltzTraP2, band interpolation and Boltzmann transport, 2 runs (29 atoms, 12 bands): 7 s (355 irreducible k-points) and 30 s (1,690 irreducible k-points) on 4 vCPUs (AMD EPYC).", "Together these used 5.8 vCPU-hours."]}}